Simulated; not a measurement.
{"subject": "A step of wet etching: the Si–Ge bond of SiH₂(GeH₃)–GeH₃, attacked in water by OH⁻, with 6 further water molecules", "context": "The cluster is a free molecule that stands for one site of SiGe, with no lattice to hold it. The etchant is met in TMAH, KOH and ammonia baths. Clusters and etchants are crossed systematically, so this needn't be a workable etch, and one step's rate isn't a film's etch rate.", "cluster_smiles": "[GeH3][SiH2:1][GeH3:2]", "etchant_smiles": "[OH-:3]", "numbered_atoms": "1 is the centre, 2 leaves it, and 3 or an atom like it attacks. Protons on N, O, S and halogens are free to move, so the names are of the starting forms.", "total_charge": -1, "method": {"search": "A learned potential (OrbMol-v2), with a correction for the solvent that we fitted to DFT, searched at random for the complexes, intermediates and saddles, with protons passing directly or by way of the other molecules. It kept only paths on which the named etchant breaks the named bond, though a water may bind the centre too, and which leave the cluster's other bonds whole. So an attack by another of the molecules, on another bond or on a capping group may be faster. Most of that search ran on a quicker network that we taught to copy the potential, which then refined the lowest. All structures are closed shells, so no path by way of radicals, or of the solid's own electrons and holes, was searched.", "structures_and_vibrations": "B3LYP-D4 in PySCF, in a C-PCM continuum of water with SMD's radii (but at least 2 Å for metals), then converged the lowest candidates, followed each saddle downhill to both its ends by relaxations in short steps, and gave the vibrations, by differences of its forces. Its basis is def2-SVP on H to F, and def2-TZVP on heavier atoms without the main groups' f functions, with diffuse functions on N, chalcogens and halogens. Every structure, vibration and energy here is from DFT or beyond. ", "energies": "Final energies are single points by PySCF, in the def2-TZVPD basis with density fitting, in SMD's continuum of water at 25 °C, with SMD18's radii for Br and I and at least 2 Å for each metal. Elements past Kr have def2's scalar-relativistic core potentials, and there is no other relativity, no spin–orbit coupling and no counterpoise correction. The second continuum is C-PCM, with 1.2 times the van der Waals radii (1.32 Å for H, and at least 2.4 Å for metals) and no surface tensions. The values in a vacuum are on the same structures. There most ions with two or more negative charges don't bind their last electrons, which only the basis holds in. CCSD(T) is a composite estimate of its basis limit in a vacuum, with ωB97M-V's solvation energy added: Hartree–Fock in quadruple zeta, MP2's correlation extrapolated from triple and quadruple zeta (both by PySCF), and Psi4's DLPNO-CCSD(T) less its local MP2 in triple zeta, with its normal cut-offs, but for a tight one on pairs and looser ones on triples. The bases are jun-cc-pV(n+d)Z for H, B to F and Al to Cl, cc-pwCVnZ for the d block, and aug-cc-pwCVnZ less its highest diffuse shell for the heavier p block, with core potentials from Cu on. The d block's outer cores and the heavier p block's d shells are correlated, and other cores are frozen. On 14 small reactions of ours, the local approximation was 0.014 eV (0.6% of their mean size) from canonical CCSD(T) on average, and at most 0.04 eV (3%), and bound every complex a little too weakly.", "charges_and_bond_orders": "Charges, Wiberg's bond orders (both in intrinsic atomic orbitals) and frontier levels are ωB97M-V's in SMD. Atoms are numbered by their lines in that point's own structure, and angles are in degrees.", "free_energies": "A free energy adds to each method's energy the zero-point and thermal terms of a rigid rotor and harmonic oscillator, with Grimme's free-rotor entropy for soft modes, at 1 mol/L. Each state is the lowest arrangement that was found for it, with no symmetry number or entropy of conformers, so values are for one bond. Changes of conformer and of hydrogen bonds, the moves of protons away from an intermediate's centre or within the reactants' and products' complexes, and a metal's uptake of water are all taken to be fast.", "barriers_and_rates": "The barrier is the largest rise in free energy along the path, from the separate reactants, their complex, or any intermediate that is reached before that rise's top. B3LYP-D4, with estimated thermal terms, judges which minima off the path are so reached. But where such a minimum seemed deep enough to raise the barrier, and its way in lay within about 30 kJ/mol of that top, ωB97M-V at 25 °C settles it for all methods. Every method's barrier is along the path that is lowest by ωB97M-V, which needn't be its own lowest. Rates are Eyring's, with no tunnelling or recrossing. The continuum is that of pure water at 25 °C at every temperature, which is a rough stand-in for a hot or concentrated bath, and its own entropy is counted in the energy. Bringing molecules together costs a gas's entropy here, so a barrier from the separate reactants probably grows too fast with temperature, by roughly 15 kJ/mol in 100 K, and these rates give no reliable activation energy."}, "known_errors": "These calculations missed their check against measurements, in every method. On 31 measured rates of molecules in water, ωB97M-V's barriers are 13 kJ/mol (17%) off on average, which is over a hundredfold in rate. It orders 49 of 53 clearly different pairs of molecules' rates rightly, but its differences are about as far off as the measured ones are large. Against 19 etch rates of Si, Ge and their compounds, each taken as one site's barrier, it's 27 kJ/mol (30%) off, and orders only 16 of 21 clear pairs rightly, so it doesn't predict selectivities. Its 22 activation energies are 30 kJ/mol (51%) too low on average. No molecule tested an oxidation, fluoride's attack on Si, or any bond of Si or Ge but Si–O, and nothing tested HfO₂, ZrO₂, a low-k film or any III–V compound but AlN. For bonds of Ge, ωB97M-V rightly makes SiGe slower than Si in TMAH, but with a barrier 40 kJ/mol (46%) too high. That of Ge in H₂O₂ is 57 (83%) too high, which wrongly makes it slower than Si there, though it really etches far faster. Water's own path also runs in such a bath, so a barrier above water's doesn't mean that this etchant slows the step. In our own tests, three new searches in place of the one, with an earlier and less thorough way of following them up, moved 102 barriers by 4 kJ/mol (6%) on average, 13 of them by over 10, and by at most 26. Converging and vibrating the structures again in a triple-zeta basis on every atom moved 21 smaller cases' barriers by 1.2 kJ/mol (1.4%) on average, and by at most 4. The forces leave out the grid's response. Adding it, on a finer grid, moved 34 structures' free energies by 0.3 kJ/mol on average (0.4% of a typical barrier), and by at most 3.", "separate_reactants": {"about": "The zero of every level is the cluster alone at 1 mol/L, and the etchant together with its waters at 1 mol/L, each in the continuum. The etchant's waters are arranged as in a further search, for forms with fewer hydrogen bonds, whose softer vibrations lower the free energy. ", "cluster": {"centre": "Si2", "centre's_charge": 0.28, "centre's_neighbours": [{"atoms": "Si2–Ge3", "group": "GeH₃, which leaves", "length_ang": 2.39, "bond_order": 1.0, "charge": 0.23}, {"atoms": "Si2–Ge1", "group": "GeH₃", "length_ang": 2.391, "bond_order": 1.0, "charge": 0.23, "angle_from_the_leaving_atom": 111}, {"atoms": "Si2–H7", "group": "H", "length_ang": 1.488, "bond_order": 0.96, "charge": -0.12, "angle_from_the_leaving_atom": 110}, {"atoms": "Si2–H8", "group": "H", "length_ang": 1.488, "bond_order": 0.96, "charge": -0.12, "angle_from_the_leaving_atom": 109}], "highest_filled_eV": -9.557, "lowest_empty_eV": 1.316}, "etchant_with_its_waters": {"molecules": "OH⁻ + 6 H₂O", "highest_filled_eV": -10.06}}, "mechanism": "associative: the centre takes a new group, and the bond breaks afterwards", "lowest_path_found": [{"point": "the reactants' complex", "molecules": "Ge₂SiH₈ + OH⁻ + 6 H₂O", "free_energy_at_25_C_kJ_per_mol": {"ωB97M-V": 36.3, "PBE0-D3(BJ)": 30.8, "r²SCAN-D4": 33.2, "LC-ωPBE-D3(BJ)": 36.0, "ωB97M-V in C-PCM": 45.2}, "energy_without_thermal_terms_by_ωB97M-V_kJ_per_mol": -29.5, "centre": "Si2", "centre's_charge": 0.28, "centre's_neighbours": [{"atoms": "Si2–Ge3", "group": "GeH₃, which leaves", "length_ang": 2.39, "bond_order": 1.0, "charge": 0.23}, {"atoms": "Si2–Ge1", "group": "GeH₃", "length_ang": 2.39, "bond_order": 1.0, "charge": 0.23, "angle_from_the_leaving_atom": 112}, {"atoms": "Si2–H14", "group": "H", "length_ang": 1.489, "bond_order": 0.96, "charge": -0.12, "angle_from_the_leaving_atom": 109}, {"atoms": "Si2–H15", "group": "H", "length_ang": 1.488, "bond_order": 0.96, "charge": -0.12, "angle_from_the_leaving_atom": 110}]}, {"point": "saddle 1", "what": "Between the two ends of its descents, Si2–O4 forms.", "unstable_mode_per_cm": "125i", "that_mode_mostly_changes": ["Si2–O4"], "free_energy_at_25_C_kJ_per_mol": {"ωB97M-V": 58.1, "PBE0-D3(BJ)": 58.3, "r²SCAN-D4": 58.4, "LC-ωPBE-D3(BJ)": 63.1, "ωB97M-V in C-PCM": 49.8}, "energy_without_thermal_terms_by_ωB97M-V_kJ_per_mol": -12.5, "centre": "Si2", "centre's_charge": 0.38, "centre's_neighbours": [{"atoms": "Si2–Ge3", "group": "GeH₃, which leaves", "length_ang": 2.388, "bond_order": 0.98, "charge": 0.21}, {"atoms": "Si2–Ge1", "group": "GeH₃", "length_ang": 2.391, "bond_order": 0.98, "charge": 0.21, "angle_from_the_leaving_atom": 116}, {"atoms": "Si2–O4", "group": "OH", "length_ang": 2.29, "bond_order": 0.18, "charge": -0.89, "hydrogen_bonds_accepted": 2, "angle_from_the_leaving_atom": 82}, {"atoms": "Si2–H14", "group": "H", "length_ang": 1.486, "bond_order": 0.94, "charge": -0.14, "angle_from_the_leaving_atom": 119}, {"atoms": "Si2–H15", "group": "H", "length_ang": 1.532, "bond_order": 0.84, "charge": -0.23, "angle_from_the_leaving_atom": 99}], "other_imaginary_modes_counted_as_real_per_cm": ["12i"]}, {"point": "intermediate 1", "what": "an adduct", "molecules": "Ge₂SiH₉O⁻ + 6 H₂O", "free_energy_at_25_C_kJ_per_mol": {"ωB97M-V": 27.4, "PBE0-D3(BJ)": 32.4, "r²SCAN-D4": 32.0, "LC-ωPBE-D3(BJ)": 49.6, "ωB97M-V in C-PCM": 20.1}, "energy_without_thermal_terms_by_ωB97M-V_kJ_per_mol": -41.1, "centre": "Si2", "centre's_charge": 0.76, "centre's_neighbours": [{"atoms": "Si2–Ge3", "group": "GeH₃, which leaves", "length_ang": 2.383, "bond_order": 0.96, "charge": 0.17}, {"atoms": "Si2–Ge1", "group": "GeH₃", "length_ang": 2.978, "bond_order": 0.37, "charge": -0.25, "angle_from_the_leaving_atom": 81}, {"atoms": "Si2–O4", "group": "OH", "length_ang": 1.737, "bond_order": 0.56, "charge": -0.88, "hydrogen_bonds_accepted": 2, "angle_from_the_leaving_atom": 103}, {"atoms": "Si2–H14", "group": "H", "length_ang": 1.479, "bond_order": 0.92, "charge": -0.16, "angle_from_the_leaving_atom": 117}, {"atoms": "Si2–H15", "group": "H", "length_ang": 1.483, "bond_order": 0.91, "charge": -0.17, "angle_from_the_leaving_atom": 116}], "imaginary_modes_counted_as_real_per_cm": ["25i"]}, {"point": "saddle 2", "what": "Between the two ends of its descents, Si2–Ge3 breaks.", "unstable_mode_per_cm": "65i", "that_mode_mostly_changes": ["Si2–Ge3", "Ge1–Si2"], "free_energy_at_25_C_kJ_per_mol": {"ωB97M-V": 61.6, "PBE0-D3(BJ)": 62.4, "r²SCAN-D4": 58.0, "LC-ωPBE-D3(BJ)": 79.6, "ωB97M-V in C-PCM": 50.3}, "energy_without_thermal_terms_by_ωB97M-V_kJ_per_mol": -14.6, "centre": "Si2", "centre's_charge": 0.66, "centre's_neighbours": [{"atoms": "Si2–Ge3", "group": "GeH₃, which leaves", "length_ang": 2.535, "bond_order": 0.72, "charge": 0.0}, {"atoms": "Si2–Ge1", "group": "GeH₃", "length_ang": 2.481, "bond_order": 0.83, "charge": 0.08, "angle_from_the_leaving_atom": 89}, {"atoms": "Si2–O4", "group": "OH", "length_ang": 1.758, "bond_order": 0.55, "charge": -0.86, "hydrogen_bonds_accepted": 2, "angle_from_the_leaving_atom": 88}, {"atoms": "Si2–H14", "group": "H", "length_ang": 1.533, "bond_order": 0.77, "charge": -0.25, "angle_from_the_leaving_atom": 161}, {"atoms": "Si2–H15", "group": "H", "length_ang": 1.498, "bond_order": 0.9, "charge": -0.18, "angle_from_the_leaving_atom": 98}]}, {"point": "intermediate 2", "what": "an intermediate with the bond broken and a new group on the centre", "molecules": "GeSiH₆O + GeH₃⁻ + 6 H₂O", "free_energy_at_25_C_kJ_per_mol": {"ωB97M-V": 19.7, "PBE0-D3(BJ)": 26.0, "r²SCAN-D4": 22.7, "LC-ωPBE-D3(BJ)": 45.7, "ωB97M-V in C-PCM": 10.7}, "energy_without_thermal_terms_by_ωB97M-V_kJ_per_mol": -53.9, "centre": "Si2", "centre's_charge": 0.88, "centre's_neighbours": [{"atoms": "Si2–Ge3", "group": "GeH₃, which leaves", "length_ang": 4.304, "bond_order": 0, "charge": -0.34}, {"atoms": "Si2–Ge1", "group": "GeH₃", "length_ang": 2.392, "bond_order": 0.97, "charge": 0.18, "angle_from_the_leaving_atom": 75}, {"atoms": "Si2–O7", "group": "OH", "length_ang": 1.668, "bond_order": 0.74, "charge": -0.87, "hydrogen_bonds_accepted": 2, "angle_from_the_leaving_atom": 42}, {"atoms": "Si2–H14", "group": "H", "length_ang": 1.488, "bond_order": 0.9, "charge": -0.17, "angle_from_the_leaving_atom": 106}, {"atoms": "Si2–H15", "group": "H", "length_ang": 1.484, "bond_order": 0.93, "charge": -0.16, "angle_from_the_leaving_atom": 140}]}, {"point": "saddle 3", "what": "Between the two ends of its descents, H24 moves from O7 to Ge3.", "unstable_mode_per_cm": "1404i", "that_mode_mostly_changes": ["O7–H24", "Ge3–H24"], "free_energy_at_25_C_kJ_per_mol": {"ωB97M-V": 29.8, "PBE0-D3(BJ)": 30.5, "r²SCAN-D4": 20.2, "LC-ωPBE-D3(BJ)": 47.9, "ωB97M-V in C-PCM": 20.1}, "energy_without_thermal_terms_by_ωB97M-V_kJ_per_mol": -32.5, "centre": "Si2", "centre's_charge": 0.89, "centre's_neighbours": [{"atoms": "Si2–Ge3", "group": "GeH₃, which leaves", "length_ang": 4.145, "bond_order": 0, "charge": -0.07}, {"atoms": "Si2–Ge1", "group": "GeH₃", "length_ang": 2.399, "bond_order": 0.94, "charge": 0.15, "angle_from_the_leaving_atom": 72}, {"atoms": "Si2–O7", "group": "OH", "length_ang": 1.637, "bond_order": 0.83, "charge": -0.95, "hydrogen_bonds_accepted": 2, "angle_from_the_leaving_atom": 41}, {"atoms": "Si2–H14", "group": "H", "length_ang": 1.493, "bond_order": 0.89, "charge": -0.19, "angle_from_the_leaving_atom": 124}, {"atoms": "Si2–H15", "group": "H", "length_ang": 1.492, "bond_order": 0.9, "charge": -0.19, "angle_from_the_leaving_atom": 127}], "other_changing_bonds": [{"atoms": "Ge3–H24", "length_ang": 1.819, "bond_order": 0.57}, {"atoms": "O7–H24", "length_ang": 1.273, "bond_order": 0.36}]}, {"point": "the products' complex", "molecules": "GeSiH₅O⁻ + GeH₄ + 6 H₂O", "free_energy_at_25_C_kJ_per_mol": {"ωB97M-V": -52.5, "PBE0-D3(BJ)": -37.5, "r²SCAN-D4": -49.0, "LC-ωPBE-D3(BJ)": -42.2, "ωB97M-V in C-PCM": -54.5}, "energy_without_thermal_terms_by_ωB97M-V_kJ_per_mol": -117.1, "centre": "Si2", "centre's_charge": 0.9, "centre's_neighbours": [{"atoms": "Si2–Ge3", "group": "GeH₄, which leaves", "length_ang": 4.31, "bond_order": 0, "charge": 0.39}, {"atoms": "Si2–Ge1", "group": "GeH₃", "length_ang": 2.402, "bond_order": 0.93, "charge": 0.14}, {"atoms": "Si2–O8", "group": "O", "length_ang": 1.615, "bond_order": 0.89, "charge": -1.02, "hydrogen_bonds_accepted": 3}, {"atoms": "Si2–H14", "group": "H", "length_ang": 1.498, "bond_order": 0.88, "charge": -0.19}, {"atoms": "Si2–H15", "group": "H", "length_ang": 1.496, "bond_order": 0.88, "charge": -0.2}]}], "barrier": {"at_25_C_kJ_per_mol": {"ωB97M-V": 61.6, "PBE0-D3(BJ)": 62.4, "r²SCAN-D4": 58.4, "LC-ωPBE-D3(BJ)": 79.6, "ωB97M-V in C-PCM": 50.3}, "range_over_the_methods_kJ_per_mol": 29.3, "that_range_as_percent_of_ωB97M-V's_barrier": 48, "by_ωB97M-V_it_runs": "from the separate reactants to saddle 2", "its_parts_by_ωB97M-V_kJ_per_mol": {"energy_in_a_vacuum": -79.5, "the_continuum": 64.9, "zero_point_energy": 14.5, "thermal_enthalpy": -3.4, "minus_T_times_entropy": 65.1}, "the_same_rise_by_the_structures'_B3LYP-D4_kJ_per_mol": 80.4}, "rates": [{"celsius": 25, "barrier_by_ωB97M-V_kJ_per_mol": 61.6, "log10_of_the_rate_per_second_with_1_mol_per_L_of_etchant": {"ωB97M-V": 2.0, "PBE0-D3(BJ)": 1.9, "r²SCAN-D4": 2.6, "LC-ωPBE-D3(BJ)": -1.1, "ωB97M-V in C-PCM": 4.0}, "log10_of_the_dilute_rate_constant_from_the_separate_reactants_by_ωB97M-V_L_per_mol_s": 2.0}, {"celsius": 80, "barrier_by_ωB97M-V_kJ_per_mol": 73.2, "log10_of_the_rate_per_second_with_1_mol_per_L_of_etchant": {"ωB97M-V": 2.0, "PBE0-D3(BJ)": 1.9, "r²SCAN-D4": 2.5, "LC-ωPBE-D3(BJ)": -0.6, "ωB97M-V in C-PCM": 3.7}}], "another_path": {"mechanism": "direct: no adduct of the new group was found to lie on the path", "points": ["the reactants' complex", {"point": "saddle 4", "what": "Between the two ends of its descents, Si2–O10 forms, Si2–Ge3 breaks and H23 moves from O10 to O6.", "unstable_mode_per_cm": "624i", "that_mode_mostly_changes": ["O6–H23", "O10–H23"], "free_energy_at_25_C_kJ_per_mol": {"ωB97M-V": 65.3, "PBE0-D3(BJ)": 63.8, "r²SCAN-D4": 59.0, "LC-ωPBE-D3(BJ)": 73.0, "ωB97M-V in C-PCM": 51.2}, "energy_without_thermal_terms_by_ωB97M-V_kJ_per_mol": 5.8, "centre": "Si2", "centre's_charge": 0.48, "centre's_neighbours": [{"atoms": "Si2–Ge3", "group": "GeH₃, which leaves", "length_ang": 2.484, "bond_order": 0.83, "charge": 0.06}, {"atoms": "Si2–Ge1", "group": "GeH₃", "length_ang": 2.393, "bond_order": 0.97, "charge": 0.2, "angle_from_the_leaving_atom": 98}, {"atoms": "Si2–O10", "group": "OH₂", "length_ang": 2.125, "bond_order": 0.24, "charge": -0.78, "hydrogen_bonds_accepted": 1, "angle_from_the_leaving_atom": 178}, {"atoms": "Si2–H14", "group": "H", "length_ang": 1.485, "bond_order": 0.92, "charge": -0.15, "angle_from_the_leaving_atom": 96}, {"atoms": "Si2–H15", "group": "H", "length_ang": 1.486, "bond_order": 0.92, "charge": -0.15, "angle_from_the_leaving_atom": 95}], "other_changing_bonds": [{"atoms": "O6–H23", "length_ang": 1.272, "bond_order": 0.38}, {"atoms": "O10–H23", "length_ang": 1.161, "bond_order": 0.48}]}, "intermediate 2", "saddle 3", "the products' complex"], "barrier_at_25_C_kJ_per_mol": {"ωB97M-V": 65.3, "PBE0-D3(BJ)": 63.8, "r²SCAN-D4": 59.0, "LC-ωPBE-D3(BJ)": 73.0, "ωB97M-V in C-PCM": 51.2}}, "net_reaction": {"about": "That bond's reaction with the neutral reagent, between separate molecules in the continuum with no explicit water, each at 1 mol/L but for water, which is pure. Against eight measured equilibria, ωB97M-V's net reactions are 28 kJ/mol (109%) too favourable for the four in which HF replaces a borate's OH, and 6 (47%) off on average for the rest.", "smiles": "O + [GeH3][SiH2][GeH3] >> O[SiH2][GeH3] + [GeH4]", "free_energy_at_25_C_kJ_per_mol": {"ωB97M-V": -59.7, "PBE0-D3(BJ)": -43.1, "r²SCAN-D4": -55.2, "LC-ωPBE-D3(BJ)": -50.8, "CCSD(T)": -54.7, "ωB97M-V in C-PCM": -63.8}, "energy_without_thermal_terms_by_ωB97M-V_kJ_per_mol": -42.2}, "other_saddles_or_held_points": {"about": "These are the structures' own B3LYP-D4 energies, with no thermal terms, above the reactants' complex. None is on the paths above.", "list": [{"between": ["intermediate 2", "an intermediate with the bond broken and a new group on the centre"], "is_a_saddle": true, "energy_kJ_per_mol": 21.4, "changing_bonds_ang": ["O–H 1.56", "O–H 1.13", "O–H 1.31", "O–H 1.02"]}, {"between": ["the products' complex", "an intermediate with the bond broken and a new group on the centre"], "is_a_saddle": true, "energy_kJ_per_mol": 25.1, "changing_bonds_ang": ["Ge–H 1.92", "O–H 1.19"]}]}, "starts_in_the_search": 8936, "series": ["Si–GeH₃, with H or GeH₃ on the centre, in which what changes is the number of GeH₃ groups on the centre", "Si(GeH₃)–GeH₃, with H or OH on the centre, in which what changes is the number of OH groups on the centre", "Si(GeH₃)–GeH₃, with H or F on the centre, in which what changes is the number of F groups on the centre", "MH₂ with two M′H₃ groups, one of which leaves, in which what changes is the elements M and M′", "SiH₂(GeH₃)–GeH₃ with each etchant"], "structures_ang": {"the separate cluster": ["Ge -1.961 -0.333 0.190", "Si 0.163 0.576 0.803", "Ge 1.845 -0.081 -0.761", "H -2.370 0.162 -1.212", "H -1.897 -1.874 0.157", "H -3.062 0.081 1.189", "H 0.534 0.108 2.167", "H 0.075 2.062 0.844", "H 1.973 -1.617 -0.805", "H 3.225 0.506 -0.394", "H 1.476 0.410 -2.177"], "the reactants' complex": ["Ge 2.665 -1.462 0.367", "Si 3.192 -1.020 -1.922", "Ge 1.239 -0.842 -3.289", "O 0.475 2.052 -0.198", "O -1.193 -1.559 -0.209", "O -1.725 0.867 -0.882", "O -3.655 1.392 0.743", "O -0.682 -1.299 2.431", "O -0.188 2.895 2.374", "O -2.147 0.999 3.013", "H 1.804 -2.734 0.487", "H 1.885 -0.291 1.000", "H 3.953 -1.671 1.193", "H 4.042 -2.130 -2.434", "H 3.986 0.235 -2.018", "H 1.615 -0.894 -4.786", "H 0.496 0.480 -3.023", "H 0.273 -2.009 -2.998", "H 1.116 1.337 -0.070", "H -1.392 -0.605 -0.533", "H -0.419 -1.847 -0.715", "H -1.928 0.964 -1.823", "H -0.381 1.584 -0.502", "H -2.929 1.183 0.049", "H -4.331 0.710 0.622", "H 0.254 -1.057 2.507", "H -0.827 -1.417 1.453", "H 0.066 2.614 1.463", "H -0.880 2.246 2.640", "H -2.737 1.111 2.227", "H -1.646 0.169 2.833"], "saddle 1": ["Ge 2.179 -1.768 0.392", "Si 1.877 -1.458 -1.959", "Ge -0.101 -2.403 -2.907", "O 0.393 0.138 -1.257", "O -2.111 3.465 1.582", "O -0.649 -0.368 2.713", "O -3.415 1.481 0.077", "O 0.205 2.240 2.284", "O 1.613 2.097 -0.066", "O -1.573 -0.597 0.188", "H 3.382 -2.698 0.697", "H 2.421 -0.462 1.182", "H 0.943 -2.443 1.034", "H 2.482 -0.270 -2.614", "H 2.890 -2.501 -2.442", "H -0.896 -1.388 -3.764", "H -1.072 -2.892 -1.804", "H 0.173 -3.630 -3.817", "H 0.025 0.542 -2.057", "H -1.262 3.035 1.871", "H -2.583 3.665 2.404", "H -1.001 -0.525 1.796", "H 0.121 -0.953 2.777", "H -2.976 2.178 0.614", "H -2.791 0.720 0.101", "H 0.739 2.189 1.451", "H -0.056 1.308 2.475", "H 2.506 1.776 0.131", "H 1.156 1.318 -0.543", "H -1.840 -1.476 -0.119", "H -0.780 -0.321 -0.421"], "intermediate 1": ["Ge 2.708 -2.766 -2.794", "Si 1.305 -0.681 -1.197", "Ge -0.251 -2.461 -0.899", "O 0.568 0.627 -0.323", "O -0.424 3.052 2.188", "O -2.110 -0.615 2.537", "O -2.844 1.814 1.492", "O 0.413 0.377 2.411", "O 0.606 3.339 -0.410", "O -2.058 0.994 -1.045", "H 3.412 -4.027 -2.110", "H 2.170 -3.551 -4.078", "H 4.029 -2.194 -3.489", "H 1.336 -0.028 -2.523", "H 2.600 -0.810 -0.486", "H -1.467 -2.080 0.000", "H 0.398 -3.699 -0.239", "H -0.853 -2.927 -2.245", "H 0.542 0.508 0.658", "H -0.052 3.268 1.302", "H -0.023 2.182 2.399", "H -2.466 0.239 2.178", "H -2.149 -1.232 1.788", "H -2.656 1.569 0.555", "H -2.048 2.330 1.762", "H 1.079 -0.114 2.914", "H -0.451 -0.089 2.553", "H 1.516 3.669 -0.439", "H 0.685 2.353 -0.478", "H -2.404 0.099 -1.186", "H -1.110 0.854 -0.796"], "saddle 2": ["Ge 1.639 -2.147 -3.153", "Si 1.798 -0.727 -1.125", "Ge 0.587 -2.529 0.183", "O 0.952 0.473 -0.159", "O -0.750 2.933 2.039", "O -2.394 -0.774 1.996", "O -2.893 1.637 0.774", "O 0.052 0.308 2.516", "O 0.936 3.176 -0.182", "O -1.455 0.901 -1.482", "H 1.847 -3.692 -3.072", "H 0.239 -2.015 -3.837", "H 2.622 -1.675 -4.277", "H 2.063 0.431 -2.093", "H 3.181 -1.013 -0.627", "H -0.966 -2.566 -0.042", "H 0.692 -2.583 1.746", "H 1.019 -3.973 -0.238", "H 0.671 0.241 0.756", "H -0.163 3.137 1.274", "H -0.409 2.068 2.359", "H -2.662 0.063 1.534", "H -2.193 -1.401 1.282", "H -2.465 1.411 -0.086", "H -2.208 2.175 1.237", "H 0.556 -0.144 3.208", "H -0.807 -0.181 2.437", "H 1.817 3.513 0.041", "H 1.041 2.189 -0.230", "H -1.743 0.021 -1.768", "H -0.602 0.745 -1.009"], "intermediate 2": ["Ge 0.223 -0.171 -4.390", "Si 0.169 -1.757 -2.601", "Ge -1.479 1.865 -0.962", "O 1.486 2.224 1.265", "O -0.980 -2.029 1.293", "O 2.273 -0.302 0.470", "O 0.067 -1.000 -1.118", "O 0.236 0.993 3.433", "O 1.243 -1.544 2.767", "O -2.184 0.254 2.327", "H 1.248 0.947 -4.107", "H 0.632 -0.873 -5.705", "H -1.154 0.485 -4.615", "H -0.975 -2.691 -2.785", "H 1.416 -2.562 -2.575", "H -0.591 3.093 -0.436", "H -2.596 2.036 0.178", "H -2.265 2.726 -2.050", "H 0.790 2.507 0.643", "H -1.486 -1.246 1.619", "H -0.638 -1.748 0.417", "H 1.550 -0.569 -0.140", "H 2.065 -0.785 1.300", "H -0.443 -0.117 -1.100", "H -1.351 0.593 2.743", "H 0.662 1.512 2.711", "H 0.646 0.104 3.353", "H 0.431 -1.855 2.283", "H 1.556 -2.297 3.290", "H 1.798 1.352 0.913", "H -2.349 0.858 1.579"], "saddle 3": ["Ge -0.284 -0.304 -4.365", "Si 0.474 -1.615 -2.504", "Ge -1.142 1.910 -1.039", "O 1.602 2.177 1.542", "O -1.001 -1.949 1.087", "O 2.302 -0.310 0.624", "O 0.250 -0.850 -1.075", "O 0.096 0.878 3.497", "O 1.080 -1.654 2.788", "O -2.268 0.287 2.206", "H 0.431 1.062 -4.460", "H -0.005 -1.053 -5.691", "H -1.802 -0.021 -4.320", "H -0.250 -2.920 -2.544", "H 1.917 -1.923 -2.730", "H -0.272 3.123 -0.522", "H -2.383 2.054 -0.073", "H -1.740 2.539 -2.349", "H 1.005 2.560 0.877", "H -1.529 -1.192 1.434", "H -0.568 -1.591 0.270", "H 1.591 -0.520 -0.034", "H 2.048 -0.833 1.414", "H -0.329 0.283 -1.090", "H -1.449 0.576 2.684", "H 0.604 1.419 2.847", "H 0.483 -0.020 3.405", "H 0.308 -1.896 2.207", "H 1.306 -2.451 3.291", "H 1.890 1.312 1.149", "H -2.364 0.920 1.474"], "the products' complex": ["Ge 2.954 -1.478 -1.373", "Si 0.883 -0.587 -2.201", "Ge 1.540 3.140 -0.137", "O -1.931 1.597 -0.807", "O -1.786 1.135 1.941", "O -0.458 -2.415 2.792", "O 0.622 -0.212 1.461", "O -0.195 -0.372 -1.017", "O -2.948 -1.423 1.865", "O -2.182 -2.078 -0.711", "H 2.758 -2.851 -0.683", "H 3.633 -0.561 -0.329", "H 3.991 -1.701 -2.503", "H 0.398 -1.544 -3.246", "H 1.206 0.677 -2.933", "H 0.643 3.232 -1.384", "H 2.485 4.355 -0.104", "H 2.370 1.848 -0.194", "H -1.472 2.420 -1.031", "H -0.882 0.749 1.923", "H -1.923 1.404 1.002", "H 0.066 -1.698 2.373", "H -1.380 -2.172 2.552", "H 0.664 3.140 1.126", "H 0.356 -0.276 0.488", "H -1.246 0.875 -0.950", "H 1.474 0.248 1.469", "H -2.633 -0.492 1.934", "H -2.753 -1.667 0.928", "H -2.834 -1.854 -1.392", "H -1.420 -1.438 -0.859"], "saddle 4": ["Ge 0.332 -3.077 -0.779", "Si 0.285 -1.840 1.269", "Ge 0.701 -3.739 2.815", "O 1.976 1.188 -1.316", "O 1.801 2.616 1.086", "O -0.745 1.893 1.098", "O -2.275 -0.066 -1.736", "O 0.073 2.558 -2.845", "O -1.993 2.711 -1.052", "O -0.140 -0.189 0.000", "H -1.090 -3.196 -1.374", "H 1.208 -2.389 -1.853", "H 0.868 -4.520 -0.608", "H -1.025 -1.460 1.857", "H 1.486 -1.066 1.676", "H -0.329 -4.912 2.720", "H 2.071 -4.464 2.615", "H 0.702 -3.397 4.342", "H 1.342 1.670 -1.896", "H 2.018 1.739 -0.500", "H 0.821 2.412 1.174", "H -1.224 1.742 1.925", "H -0.454 0.772 0.571", "H -2.413 0.896 -1.645", "H -1.499 -0.221 -1.142", "H -0.250 1.982 -3.554", "H -1.580 2.473 -0.160", "H -2.465 3.547 -0.925", "H 1.854 3.578 0.987", "H 0.639 0.110 -0.520", "H -0.696 2.650 -2.227"]}, "run_times": ["search by a learned potential (OrbMol-v2) plus a model of solvation (31 atoms): 862 s on 32 vCPUs (AMD EPYC).", "convergence of saddles, with the descents to their ends, by B3LYP-D4 in C-PCM water, in PySCF, 6 runs (31 atoms): 569 to 1,295 s each on 16 vCPUs (AMD EPYC, Intel Xeon).", "relaxation of the lowest candidates by B3LYP-D4 in C-PCM water, in PySCF, 5 runs (31 atoms): 116 to 775 s each on 16 vCPUs (AMD EPYC, Intel Xeon).", "vibrations by B3LYP-D4 in C-PCM water, in PySCF, 8 runs (31 atoms): 674 to 1,170 s each on 32 vCPUs (AMD EPYC, Intel Xeon).", "def2-TZVPD single points in PySCF, in four functionals in SMD water, and in ωB97M-V also in C-PCM and a vacuum, 10 runs (31 atoms): 617 to 930 s each on 8 vCPUs (AMD EPYC, Intel Xeon).", "search by a learned potential (OrbMol-v2) plus a model of solvation, 2 runs (11 to 20 atoms): 15 to 803 s each on 16 vCPUs (AMD EPYC, Intel Xeon).", "relaxation of the lowest candidates by B3LYP-D4 in C-PCM water, in PySCF, 5 runs (3 to 20 atoms): 17 to 267 s each on 4 vCPUs (AMD EPYC).", "vibrations by B3LYP-D4 in C-PCM water, in PySCF, 4 runs (3 to 11 atoms): 7 to 201 s each on 4 vCPUs (AMD EPYC).", "vibrations by B3LYP-D4 in C-PCM water, in PySCF (20 atoms): 323 s on 16 vCPUs (AMD EPYC).", "search by a learned potential (OrbMol-v2) plus a model of solvation, 3 runs (3 to 9 atoms): 10 to 30 s each on 4 vCPUs (AMD EPYC).", "def2-TZVPD single points in PySCF, in four functionals in SMD water, and in ωB97M-V also in C-PCM and a vacuum, 5 runs (3 to 20 atoms): 18 to 290 s each on 4 vCPUs (AMD EPYC, Intel Xeon)."]}